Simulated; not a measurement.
{"formula": "Ge3N4", "space_group": "Fd-3m", "property": "Seebeck coefficient against doping and temperature", "of": {"carriers": "holes"}, "method": {"name": "Boltzmann equation at a constant relaxation time, on r²SCAN's bands with spin–orbit coupling", "program": "The DFT code and BoltzTraP2 26.3.1"}, "notes": ["BoltzTraP2 interpolated the bands from 202 k-points that symmetry leaves distinct, and misses further points near the edges by about 2 meV.", "Each mass is that of one parabolic band with as many holes and the same conductivity or Seebeck coefficient.", "While one sign of carrier conducts, the coefficient depends on how the relaxation time changes with energy, and not on its length. The second set of values has scattering in proportion to the density of states, which in doped crystals missed measurements by more, nearly always falling short, and sometimes had the wrong sign.", "Doping only moves the Fermi level in the static crystal's bands, which is crude at 10²¹ per cm³. Phonon drag and polarons are left out, and whether the crystal can be so doped or so heated isn't calculated.", "The remaining notes are on the crystal's structure and ground state.", "The gap in r²SCAN is typically 20 to 30% too narrow, by our tests."], "caution": "Some of these results are doubtful; see the notes after them.", "values": {"net_doping_per_cm3": [1e+18, 1e+19, 1e+20, 1e+21], "seebeck_coefficient_microvolt_per_K": {"300 K": [768, 570, 372, 183], "600 K": [840, 641, 443, 246], "900 K": [875, 677, 478, 280]}, "seebeck_coefficient_with_scattering_by_density_of_states_microvolt_per_K": {"300 K": [704, 506, 309, 129], "600 K": [811, 613, 415, 225], "900 K": [871, 673, 475, 281]}, "conductivity_over_relaxation_time_1e18_per_ohm_m_s": {"300 K": [0.025, 0.25, 2.5, 23], "600 K": [0.018, 0.18, 1.8, 17], "900 K": [0.014, 0.14, 1.4, 14]}, "fermi_level_below_the_valence_band_top_eV": {"300 K": [-0.17, -0.11, -0.05, 0.02], "600 K": [-0.4, -0.28, -0.16, -0.03], "900 K": [-0.64, -0.46, -0.29, -0.1]}, "conductivity_mass_in_electron_masses": {"300 K": [1.1, 1.1, 1.1, 1.2], "600 K": [1.6, 1.6, 1.6, 1.7], "900 K": [2.0, 2.0, 2.0, 2.0]}, "seebeck_mass_in_electron_masses": {"300 K": [8.4, 8.4, 8.4, 8.3], "600 K": [7.3, 7.3, 7.3, 7.1], "900 K": [6.4, 6.4, 6.4, 6.3]}, "highest_power_factor_over_relaxation_time_1e10_W_per_m_K2_s": {"300 K": 77, "600 K": 100, "900 K": 110}, "doping_at_that_power_factor_per_cm3": {"300 K": 1e+21, "600 K": 1e+21, "900 K": 1e+21}, "seebeck_coefficient_at_that_power_factor_microvolt_per_K": {"300 K": 183, "600 K": 246, "900 K": 280}, "gap_of_these_bands_eV": 2.66}, "structure": {"origin_choice": 2, "cell": {"a": 8.215}, "sites": [["Ge", "8a", 0.125, 0.125, 0.125], ["Ge", "16d", 0.5, 0.5, 0.5], ["N", "32e", 0.2581, 0.2581, 0.2581]], "relaxed_in": "r²SCAN", "starting_structure": "a calculated one from the Materials Project"}, "ground_state": {"method": "r²SCAN", "program": "dft", "energy_above_hull_meV_per_atom": 108, "magnetic_order": "none"}, "notes_on_the_results": {"notes": ["The bands have a gap of 2.66 eV, against a gap of 2.68 eV without spin–orbit coupling.", "Within 0.3 eV of their top, the valence bands have maxima at a point near k = (0.56, 0.56, 0) (12 valleys), at Γ (one valley, shared by 3 bands, 0.03 eV lower) and at X (3 valleys, 0.19 eV lower). Here k is in the reciprocal axes of the conventional cell. Valleys with a barrier of under 15 meV between them count as one.", "The highest power factor is sought among the dopings of 10¹⁷ to 10²¹ per cm³ that give the coefficient the carriers' own sign, and leave the Fermi level within 0.5 eV of the gap. At 300, 600 and 900 K it is still rising at one of those limits.", "The remaining notes are on the crystal's structure and ground state.", "The crystal lies 108 meV per atom above another structure of this formula, one from the Materials Project in space group P31c."], "on_the_method": {"known_error": "In our only tests with gaps over 1 eV in r²SCAN, on three oxides and TiCoSb, whose gaps reach 2.2 eV, it fell short of all 14 measured coefficients, typically by a third."}}, "run_times": {"this_property": ["r²SCAN+SOC single point with band energies, 3 runs (14 atoms, 4×4×4 k-mesh): from 11 s (bands at 20 k-points) to 17 s (bands at 100 k-points) on 16 vCPUs (AMD EPYC), summing to 45 s.", "BoltzTraP2, band interpolation and Boltzmann transport (14 atoms, 13 bands, 202 irreducible k-points): 8 s on 4 vCPUs (Intel Xeon).", "BoltzTraP2, band interpolation and search for valleys (14 atoms, 13 bands, 202 irreducible k-points): 4 s on 4 vCPUs (Intel Xeon).", "Together these used 13 vCPU-minutes."]}}